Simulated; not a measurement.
{"formula": "Cu2Ga2SeS3", "space_group": "C2", "property": "point defect", "of": {"defect": "Cr on Cu's site"}, "method": {"name": "r²SCAN supercell at one k-point, searched from several starting structures in PBEsol, corrected for its size, and set against HSE06's band edges", "program": "VASP 6.6.1, with our DFT code for the band edges and the permittivity, and pydefect 0.10.1 for the correction", "known_error": "Twenty-nine levels of Ti to Cu, nearly all in tetrahedral semiconductors, were 0.2 eV from measured ones on average, but both in gaps of over 3.5 eV were 0.8 too high; formation energies were 0.5 eV off for Schottky and Frenkel pairs, nearly all in halides, and a like calculation of neutral oxygen vacancies was 0.8 eV off."}, "notes": ["Charges from +3 to −3 were calculated, in a supercell of 48 atoms whose images lie 10.0 Å apart. There, at one mean-value k-point, away from Γ, VASP relaxed 39 defect structures with PBEsol, and then, with r²SCAN, the best at each charge that the defect held. A relaxation stops, often at its first step in the second functional, once it is predicted to gain under 4 meV more in the first or 8 meV in the second, and that gain is counted. One that runs out of steps may have up to 50 meV left. The size correction (after Kumagai and Oba) uses a static permittivity of 9.9 to 10.7 by axis.", "Where Cr has a partly filled d or f shell, its levels are less sure, since r²SCAN misplaces such a shell.", "The remaining notes are on the crystal's structure and ground state.", "r²SCAN puts Cu's and Ag's filled d levels too high, so such a compound's gap is typically 0.6 to 1.1 eV too narrow, and can close."], "caution": "Some of these results are doubtful; see the notes after them.", "values": {"host_band_gap_eV": 1.93, "stable_charges": [1, 0], "transition_levels": [{"charges": "+1/0", "above_valence_band_eV": 0.93, "below_conduction_band_eV": 1.01}], "formation_energy_with_fermi_level_at_valence_band_top_eV": {"+2": 0.99, "+1": 0.44, "0": 1.36}, "formation_energy_with_fermi_level_in_mid_gap_eV": 1.36, "growth_for_these_energies": {"favours_the_defect": "most", "chemical_potentials_from_elements_at_0_K_eV": {"Cr": -0.99, "Cu": 0.0}, "in_equilibrium_with": ["elemental Cu", "solid CuGaS₂ from the Materials Project", "solid CuGaSe₂ from the Materials Project", "solid GaSe from the Materials Project", "solid CuGaCr₄S₈ from the Materials Project"]}, "unpaired_electrons": {"+1": 4, "0": 5}, "capture_of_a_carrier": {"charge_before": 1, "captures": "electron", "zero_phonon_line_eV": 1.01, "relaxation_energy_eV": 0.18, "mean_phonon_energy_meV": 26, "huang_rhys_factor": 6.9, "classical_barrier_to_nonradiative_capture_eV": 0.97, "emission_peak_if_radiative_eV": 0.83, "emission_width_at_300_K_eV": 0.23}}, "structure": {"cell": {"a": 11.926, "b": 5.38, "c": 5.397, "beta": 116.67}, "sites": [["Cu", "4c", 0.1324, 0, 0.8679], ["Ga", "4c", 0.1267, 0.4804, 0.3825], ["Se", "2a", 0, 0.7444, 0], ["S", "2b", 0, 0.2353, 0.5], ["S", "4c", 0.2498, 0.2355, 0.2522]], "relaxed_in": "r²SCAN", "starting_structure": "a calculated one from the Open Quantum Materials Database"}, "ground_state": {"method": "r²SCAN", "program": "our DFT code", "energy_above_hull_meV_per_atom": 5, "magnetic_order": "none"}, "notes_on_the_results": {"notes": ["Aligned by the mean electrostatic potential, HSE06's valence-band top lies 0.67 eV below r²SCAN's, and its conduction-band bottom 0.19 eV above r²SCAN's, whose gap is 1.07 eV with the supercell's settings. Unless it is said below, a deep level stays put while those edges move, so its depth changes by that edge's shift.", "At a charge of +1, with four unpaired electrons and 92% of the atoms' spin on one Cr, it has 3 S at 2.35 to 2.41 Å and 1 Se at 2.52 Å, where Cu had 3 S at 2.29 Å and 1 Se at 2.43 Å. At a charge of 0, with five unpaired electrons and 91% of the atoms' spin on one Cr, it has 3 S at 2.39 Å and 1 Se at 2.55 Å, where Cu had 3 S at 2.29 Å and 1 Se at 2.43 Å.", "These energies put the crystal 5 meV per atom above its competing phases of other formulas, which is within the functional's error, so it is taken as level with them, which narrows the chemical potentials' range or fixes them.", "At a charge of +1 the defect can capture an electron from the conduction-band bottom, which frees 1.01 eV. The atoms then move, by 2.4 amu^½ Å in mass-weighted distance, and give 0.18 eV to phonons, so the emission peaks at 0.83 eV. Of that relaxation, 0.06 eV is the correction for the cell's size, mostly for the ions' polarisation beyond it. The motion and its forces are only those within the cell. By the forces that set off that motion, the phonons' mean energy is 26 meV, and so the Huang–Rhys factor is 6.9. That makes the band 0.16 eV wide at half its height in the cold, and 0.23 eV at 300 K. The two states' parabolas cross 0.97 eV up, which is the classical barrier to capture without light. Any error in HSE06's gap passes into these energies. Stiff modes rule the phonons' mean energy, so the Huang–Rhys factor is a lower bound. This isn't the light of a transition within Cr's own d or f shells, which wasn't calculated. In our tests in GaN, this method's emission peaks were 0.15 to 0.9 eV too low.", "With the Fermi level at the valence-band top, the formation energy is 5.40 eV at a charge of −1, 6.75 eV at −2 and 9.12 eV at −3. By these runs those charges are never stable, and in a larger cell the defect may not keep them.", "At a charge of +2, where it isn't stable, the last carriers may be the band's own, which only so small a cell holds near the defect. Only the nearest neighbours are listed, so longer bonds may be left out."]}, "run_times": {"this_property": ["Our DFT code, r²SCAN single point (8 atoms, 60 k-points): 6 s on 4 vCPUs (AMD EPYC).", "Our DFT code, HSE06 single point (8 atoms, 5×5×5 k-mesh): 72 s on 16 vCPUs (AMD EPYC).", "Our DFT code, r²SCAN single point with band energies (8 atoms, 128 k-points, bands at 4 k-points): 9 s on 4 vCPUs (AMD EPYC).", "Our DFT code, r²SCAN DFPT Γ-point phonons, permittivity and Born charges with their ground state (8 atoms, 128 k-points, 432-point k-mesh for the density and further k-points of its own for the field's response): 2.0 min on 16 vCPUs (AMD EPYC).", "pydefect, finite-size charge corrections, 43 runs: 2 to 3 s each on 4 vCPUs (AMD EPYC), summing to 96 s.", "Its runs, timed or not, include those on the perfect crystal, and any on an element, but not those behind its hull of competing phases."]}}